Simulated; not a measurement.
{"material": "amorphous Sb₅Se₉₅", "family": "selector and phase-change alloys", "design": {"base": "Se", "second": "Sb", "second_percent": 5, "third": null, "third_percent": 0, "fourth": null, "fourth_percent": 0}, "nominal_atomic_percent": {"Sb": 5.0, "Se": 95.0}, "method": "A learned potential (a NEP) cooled 6 melts of about 99 atoms (starting temperature 1200 K) at 0.7 K/ps, under 0.3 GPa, and another, PET-MAD, annealed them. r²SCAN+rVV10 then relaxed each glass's atoms and volume at 0 K. The melts were cooled under a load, which was chosen to bring six trial glasses near their measured densities. So fast a quench leaves more disorder than a real glass has, and the composition may really crystallise or unmix. The cells were relaxed in r²SCAN+rVV10 at one k-point, without spin, first by VASP and then more tightly by our DFT code, which moved a cell's atoms by up to 2.48 Å. The density, the neighbours, the spectrum and HSE06's levels are our DFT code's, of the cells as it left them. The moduli, the formation energy and any dielectric constant are VASP's, of the cells as VASP had left them. A cell counts as relaxed if no force is over 0.15 eV/Å. A learned potential proposes how the ions follow a strain or a field, and directions in which it slides are pinned. That can leave one cell's modulus a fifth too high. The moduli are Voigt's averages, an upper bound. Neighbours are counted within 0.4 Å of the sum of their covalent radii but not across four-membered rings, and their means are over the atoms. The mean bond length averages each kind of bond's median. The formation energy is from the elements' crystals and molecules, whose runs had their own cutoff and k-meshes, with no correction. The electrons' responses are plain r²SCAN's. The spectrum is our DFT code's, of independent electrons on a 2×2×2 mesh, with the empty bands raised by HSE06's shift. Tauc's line is fitted where α is 100,000 to 400,000 per cm. The index is at 1550 nm, from that spectrum alone. The index leaves out the defects' absorption, below the Tauc gap or under 0.25 eV in r²SCAN. From that cut up to the foot of the range of Tauc's fit, or to 0.2 eV above the cut if that is higher, ε₂ is capped by a curve of Tauc's form, (1 − cut/E)², which is scaled to meet the spectrum there, so that ε₂ falls to zero with no step. That shape is a choice. The index's standard error holds the cut and the cap still. A nearly gapless cell's index can be a fifth from the others'. The gap between a cell's HSE06 levels is left out where its gap at Γ in r²SCAN+rVV10 is under 0.25 eV, as such a cell may have a lower state with spin. In plain r²SCAN the mean gap of the cells whose HSE06 gaps are given is 0.69 eV at Γ, but 0.62 eV on the spectrum's mesh, so a gap at Γ can overstate a cell's band gap.", "check_against_measurements": {"summary": "Against measurements on chalcogenide films and glasses, this method's mean error, and its root-mean-square error in a change, were: density 3% low and 4% (32 cases, and 1 with no value); Young's modulus 14% low and 20% (32 cases); index 7% high and 11% (18 cases); dielectric constant κ 4% high and 24% (8 cases, and 2 with no value); Tauc gap 22% low and 29% (27 cases). Over amorphous materials of all sorts, they were 1% high and 2% for 50 bond lengths, and 1% high and 13% for 53 coordination numbers. Between like materials the Tauc gap did no better than predicting no change. There were too few cases to judge dielectric constant κ. No formation energy or thermal conductivity was compared. The check didn't have the cap on the spectrum, or our DFT code's relaxation, spectra and levels, so the errors with those are untested.", "properties": {"density": {"bar": "met", "least_change_taken_as_resolved": "10%"}, "Young's modulus": {"bar": "missed, with an error in a change of 20%, against a bar of 13% and 44% for predicting no change", "least_change_taken_as_resolved": "22%"}, "refractive index": {"bar": "missed, with an error in a change of 11%, against a bar of 3.5% and 22% for predicting no change", "least_change_taken_as_resolved": "13%"}, "mean bond length": {"bar": "missed, with an error in a change of 2.7% among films, against a bar of 2% and 22% for predicting no change", "least_change_taken_as_resolved": "4%"}, "mean coordination number": {"bar": "missed, with an error in a change of 13% (15% among films), against a bar of 10% and 69% for predicting no change", "least_change_taken_as_resolved": "17%"}}, "failed": {"Tauc gap, between like materials": "an error in a change of 29%, against a bar of 9% and 24% for predicting no change"}}, "density_g_per_cm3": {"mean": 4.313, "standard_error": 0.026, "cells": 6}, "youngs_modulus_gpa": null, "refractive_index": {"mean": 2.722, "standard_error": 0.024, "cells": 6}, "static_dielectric_constant": {"mean": 9.17, "standard_error": 0.564, "cells": 3}, "tauc_gap_ev": {"mean": 1.401, "standard_error": 0.034, "cells": 6}, "mean_coordination": {"mean": 2.067, "standard_error": 0.013, "cells": 6}, "mean_bond_length_angstrom": {"mean": 2.399, "standard_error": 0.006, "cells": 6}, "formation_energy_ev_per_atom": {"mean": 0.066, "standard_error": 0.002, "cells": 6}, "reuss_lower_bound_on_youngs_modulus_gpa": null, "neighbours": {"Sb": {"Se": {"number": 3.367, "median_distance_angstrom": 2.632}}, "Se": {"Sb": {"number": 0.179, "median_distance_angstrom": 2.632}, "Se": {"number": 1.819, "median_distance_angstrom": 2.354}}}, "spectrum": {"note": "Near and below the gap it includes the defect states that so fast a quench leaves. There one cell's transition can dominate, and so coarse a mesh can exaggerate it.", "photon_energy_ev": [0.4, 0.9, 1.4, 1.9, 2.4, 2.9, 3.4, 3.9, 4.4], "epsilon_2": [0.0, 0.904, 0.924, 1.843, 4.766, 7.016, 8.139, 8.657, 8.145]}, "each_cells_hse06_gap_between_levels_at_gamma_ev": [0.671, null, 1.848, 0.833, 0.93, 1.117], "hse06_shift_of_the_spectrum_ev": 0.498, "each_cells_refractive_index": [2.7, 2.784, 2.617, 2.715, 2.745, 2.771], "notes_on_the_results": {"why_null": "Values of youngs_modulus_gpa and reuss_lower_bound_on_youngs_modulus_gpa that aren't known to be sound are left out.", "remarks": ["Cell 2 gave no response to a field. As VASP had left it, its gap in r²SCAN is under 0.25 eV, which is too narrow for a finite field.", "Cell 5 gave no elastic constants. The learned potential, which proposes the ions' moves, kept sliding into other minima.", "HSE06's highest filled and lowest empty levels at Γ may be a defect's.", "HSE06's shift is how much further apart it puts the six levels on each side of the gap, on average, than r²SCAN does.", "Tauc's line is fitted to the cells' mean r²SCAN spectrum of independent electrons, raised by HSE06's shift, where α is 100,000 to 400,000 cm⁻¹.", "The cells that have a spectrum have a mean density of 4.313 g/cm³.", "The index depends on the place and the shape of its cut. With a linear ramp from 0.2 eV below the cut to 0.2 eV above it, in place of the cap, it would be 2.746."]}, "run_times": ["melt and quench on a learned NEP in LAMMPS, and an anneal on PET-MAD-S 1.6, 6 runs (97 to 101 atoms): 680 to 1,158 s each on 4 vCPUs (AMD EPYC, Intel Xeon).", "r²SCAN+rVV10 relaxation in our DFT code, 6 runs (97 to 101 atoms): 140 to 670 s each on 8 vCPUs (AMD EPYC, Intel Xeon).", "r²SCAN optical spectrum and HSE06 levels in our DFT code, 6 runs (97 to 101 atoms): 123 to 261 s each on 16 vCPUs (AMD EPYC, Intel Xeon)."]}